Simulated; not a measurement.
{"property": "adsorption energy beyond DFT", "adsorbate": "NH3", "adsorbate_name": "ammonia", "adsorbate_formula": "H3N", "surface": "Mo(110), with half a layer of O in threefold hollows (2×1)", "series": ["Adsorption of the hydrides of C, N, O and F on Mo(110), with half a layer of O in threefold hollows (2×1), changing the element", "Adsorption of the hydrides of group 15 on Mo(110), with half a layer of O in threefold hollows (2×1), changing the element", "Adsorption of ammonia and the methylamines on Mo(110), with half a layer of O in threefold hollows (2×1), changing the number of methyl groups", "Adsorption of ammonia and the primary amines, RNH2, on Mo(110), with half a layer of O in threefold hollows (2×1), changing the group R", "Adsorption of NHx on Mo(110), with half a layer of O in threefold hollows (2×1), changing the number of H", "Adsorption of NH3 on metals with adsorbed O, changing the metal, with its usual cover of O", "Adsorption of NH3 on the metals, nitrides and oxides that meet in selective deposition, changing the surface"], "definition": "The energy of the slab with one adsorbate, less those of the relaxed clean slab and the free adsorbate, so that a negative one means binding. It has no zero-point, thermal or spin–orbit term.", "slab": "The slab was cut from the bulk crystal, with 4 atomic layers. The lowest 2 are held at the bulk's places. Its cell has 64 Mo and 8 O, and one adsorbate on one side, which is 0.89 per nm².", "structures": "A value beyond DFT is from single points on r²SCAN+rVV10's lattice and structures, and not at its own minimum. The structure with the adsorbate is the lowest found in which it stays whole, from poses that learned potentials proposed. Its N is bonded to 1 Mo of the surface.", "methods": {"RPA": "Exact exchange and the RPA's correlation on PBEsol's orbitals, with PAW, cutoffs of 570 eV for the orbitals and 200 eV for the response, and the DFT code's own corrections for that cutoff and for the mesh. It takes the whole slab, without spin, in a cell 22 Å high, with a shifted 2×2 mesh, and the free adsorbate in a box. The slab has Fermi–Dirac smearing of 0.1 eV.", "the functionals": "Plane-wave PAW DFT, with a dipole correction and Gaussian smearing of 0.2 eV, extrapolated to none. r²SCAN+rVV10 relaxed the slabs at a cutoff of 570 eV with a Γ-centred 3×3 mesh. rev-vdW-DF2, vdW-DF2 and RPBE each relaxed the lowest structure and its references again, with no search of its own (so a looser form may be lower in it) and with the slab scaled to its own lattice, at 510 eV (570 for vdW-DF2). The free adsorbate is in a box, at Γ with 0.01 eV of smearing. The DFT code's cutoffs are the middle of a smooth edge, and its single points have its search for lower electronic states. The slab's runs have no spin."}, "known_errors": {"beyond DFT": "This sort of face and adsorbate is unchecked against measurements. Against 16 measured energies of NH₃ and small organic molecules on Cu, Ag, Au and Pt, RPA erred by 0.12 eV (18%) on average, and missed our marks for changes between like cases; r²SCAN+rVV10 erred by 0.22 eV (31%) in the same cases. In tests of convergence alone, a finer mesh or a higher response cutoff moved the RPA by 0.01 eV (1%) on average.", "the functionals": "This sort of face wasn't checked against measurements. On others r²SCAN+rVV10 mostly bound small adsorbates too strongly, with mean errors of 23% for atoms, radicals and CO on bare metals, 31% for other molecules there and 41% on bare conducting compounds. Against the RPA on its own structures, on Cu, Ru, Mo and TiN, r²SCAN+rVV10 bound molecules more strongly by 0.42 eV on average (44%, in 38 cases), and atoms and radicals by 0.45 eV (12%, in 17). rev-vdW-DF2 did so by 21% and 13%. In 70 random cases, two searches that were at least as thorough as this one differed by over 0.05 eV in five (by up to 1.2 eV, or about 50%), and in a sixth only one of them found a minimum with the molecule whole. So a lower structure is missed in a few per cent or more. In 25 cases, 1.3 to 2 times the area moved the energy by 0.02 eV on average (1%), and 0.19 at most. On ten metallic faces two more held layers moved CO's and O's energies by 0.06 eV on average (2%), and by 0.13 at most."}, "notes": ["The pattern of O is borrowed from W(110)."], "adsorption_energy_eV": {"RPA": -1.07, "r²SCAN+rVV10": -1.19, "rev-vdW-DF2": -1.1, "vdW-DF2": -0.89, "RPBE": -0.57}, "agreement": "All the methods agree on the sign.", "structure": {"about": "In Å, from the slab's nearest atom, with z along the outward normal.", "cell_ang": [[10.891, 0.0, 0.0], [-3.63, 10.268, 0.0], [0.0, 0.0, 25.0]], "adsorbate": ["N -0.38 -0.29 2.25", "H -0.39 0.62 2.70", "H -1.20 -0.81 2.55", "H 0.45 -0.77 2.59"], "nearest_atoms_of_the_slab": ["Mo 0.00 0.00 0.00", "O -3.06 -1.68 1.05", "O 1.56 0.96 1.07", "O 2.34 -1.68 1.05", "Mo -2.59 -0.06 -0.11", "Mo -1.67 -2.64 -0.10", "Mo 0.93 -2.52 -0.17", "O 0.54 3.45 1.03", "Mo -0.87 2.62 -0.17", "O -3.99 0.88 1.03", "Mo 2.87 -0.05 -0.09", "O -2.19 -4.26 1.03"]}, "run_times": ["the RPA on PBEsol's orbitals, in the DFT code, 2 runs (72 to 76 atoms): 186 to 194 s each on one H200.", "the RPA on PBEsol's orbitals, for the free adsorbate, in the DFT code (4 atoms): 13 s on one H100."]}